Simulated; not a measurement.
{"formula": "CdGeN2", "space_group": "I-42d", "property": "point defect", "of": {"defect": "Cd on Ge's site"}, "method": {"name": "r²SCAN supercell at one k-point, searched from several starting structures in PBEsol, corrected for its size, and set against HSE06's band edges", "program": "VASP 6.6.1, with our DFT code for the band edges and the permittivity, and pydefect 0.10.1 for the correction"}, "notes": ["Charges from +4 to −2 were calculated, in a supercell of 64 atoms whose images lie 9.8 Å apart. There, at one mean-value k-point, away from Γ, VASP relaxed 25 defect structures with PBEsol, and then, with r²SCAN, the best at each charge that the defect held. A relaxation stops, often at its first step in the second functional, once it is predicted to gain under 4 meV more in the first or 8 meV in the second, and that gain is counted. One that runs out of steps may have up to 50 meV left. The size correction (after Kumagai and Oba) uses a static permittivity of 11.3 to 12.5 by axis.", "The remaining notes are on the crystal's structure and ground state.", "The gap in r²SCAN is typically 20 to 30% too narrow, by our tests."], "caution": "Some of these results are doubtful; see the notes after them.", "values": {"host_band_gap_eV": 2.02, "stable_charges": null, "transition_levels": [{"charges": "+3/+2", "above_valence_band_eV": null, "below_conduction_band_eV": null}, {"charges": "+2/+1", "above_valence_band_eV": null, "below_conduction_band_eV": null}, {"charges": "+1/0", "above_valence_band_eV": null, "below_conduction_band_eV": null}, {"charges": "0/-1", "above_valence_band_eV": null, "below_conduction_band_eV": null}, {"charges": "-1/-2", "above_valence_band_eV": 1.64, "below_conduction_band_eV": 0.38}], "formation_energy_with_fermi_level_at_valence_band_top_eV": {"+4": 4.03, "+3": 3.92, "+2": null, "+1": 4.56, "0": null, "-1": 6.24, "-2": 7.88}, "formation_energy_with_fermi_level_in_mid_gap_eV": null, "growth_for_these_energies": {"chemical_potentials_from_elements_at_0_K_eV": {"Cd": 0.0, "Ge": -0.38}, "in_equilibrium_with": ["elemental Cd", "solid Ge₃N₄ from the Materials Project"]}, "unpaired_electrons": {"+3": 1, "+2": 0, "+1": 1, "0": 2, "-1": 1, "-2": 0}}, "structure": {"cell": {"a": 4.92, "c": 8.624}, "sites": [["Cd", "4a", 0, 0, 0], ["Ge", "4b", 0, 0, 0.5], ["N", "8d", 0.3186, 0.25, 0.125]], "relaxed_in": "r²SCAN", "starting_structure": "a calculated one from the Materials Project"}, "ground_state": {"method": "r²SCAN", "program": "our DFT code", "energy_above_hull_meV_per_atom": 10, "magnetic_order": "none"}, "notes_on_the_results": {"notes": ["Aligned by the mean electrostatic potential, HSE06's valence-band top lies 0.55 eV below r²SCAN's, and its conduction-band bottom 0.21 eV above r²SCAN's, whose gap is 1.27 eV with the supercell's settings. Unless it is said below, a deep level stays put while those edges move, so its depth changes by that edge's shift.", "It isn't clear whether one of its orbitals shifts with a band edge from r²SCAN to HSE06, which leaves its donor level (between 1.18 and 1.54 eV below the conduction-band bottom) and its acceptor level (between 0.84 and 1.19 eV above the valence-band top) unsettled.", "At a charge of −2, it has 4 N at 2.16 Å, where Ge had 4 N at 1.86 Å. At a charge of −1, with one unpaired electron and 55% of the atoms' spin on three N, it has 4 N at 2.14 to 2.17 Å, where Ge had 4 N at 1.86 Å. At a charge of 0, with two unpaired electrons and 53% of the atoms' spin on three N, it has 4 N at 2.11 to 2.18 Å, where Ge had 4 N at 1.86 Å. At a charge of +1, with one unpaired electron and 67% of the atoms' spin on two N, it has 3 N at 2.17 to 2.28 Å and 1 Ge at 2.58 Å, where Ge had 4 N at 1.86 Å (of which 1 N is now 2.89 Å away), and lies 0.8 Å off the site, and one N atom has moved 2.7 Å off its site, and two N have formed a bond of 1.21 Å. At a charge of +3, with one unpaired electron and 64% of the atoms' spin on two N, it has 3 N at 2.00 to 2.25 Å, where Ge had 4 N at 1.86 Å (of which 1 N is now 2.72 Å away), and lies 0.8 Å off the site, and one N atom has moved 1.6 Å off its site, and two N have formed a bond of 1.21 Å.", "At a charge of +4 it or the atoms near it can rearrange, but the best such structure that was found misses being stable by 0.11 eV where it comes nearest: it has 3 N at 1.99 to 2.33 Å, where Ge had 4 N at 1.86 Å (of which 1 N is now 2.66 Å away), and lies 0.8 Å off the site, and 2 N atoms have moved 1.1 to 1.2 Å off their sites, and two N have formed a bond of 1.13 Å.", "By these energies the crystal can't form from N₂ at 1000 K and 1 bar (−1.03 eV for N), so the growth that needs the least of that gas is taken, whether or not it is the best.", "At a charge of −1 the defect can capture a hole from the valence-band top, which frees 1.19 eV. Its luminescence isn't settled, since its level (0/−1) turns on whether one of its orbitals moves with a band edge, which is in doubt, so these numbers are only for information. The atoms then move, by 1.4 amu^½ Å in mass-weighted distance, and give 0.20 eV to phonons, so the emission peaks at 0.99 eV. Of that relaxation, 0.11 eV is the correction for the cell's size, mostly for the ions' polarisation beyond it. The motion and its forces are only those within the cell. By the forces that set off that motion, the phonons' mean energy is 46 meV, and so the Huang–Rhys factor is 4.4. That makes the band 0.23 eV wide at half its height in the cold, and 0.27 eV at 300 K. The two states' parabolas cross 1.2 eV up, which is the classical barrier to capture without light. Any error in HSE06's gap passes into these energies.", "The closed shell at a charge of +2 came out unstable beside a stable open one, from whose structure it wasn't started. So a lower form or spin of it may have been missed, and its energy and levels aren't settled. That charge may be the lowest in mid-gap, so the energy there isn't settled.", "These numbers aren't settled, and are only for information. The charges that came out stable are +3, +1, 0, −1 and −2. With the Fermi level at the valence-band top, the formation energy came out at 4.63 eV at a charge of +2 and 5.05 eV at 0. Counted from the valence-band top, the runs put the level (+3/+1) at 0.32 eV, the level (+1/0) at 0.48 eV and the level (0/−1) at 1.19 eV. In mid-gap the formation energy came out at 5.05 eV.", "The size correction reaches 2.3 eV, so the energy at a charge of +4 is less sure. Its structure at a charge of +2 isn't described here, and may differ by bonds that are broken or made. Each charge's spin was chosen at a k-point that splits degenerate levels, and in PBEsol unless another came close there, so a higher one may be the true one. Only the nearest neighbours are listed, so longer bonds may be left out.", "The remaining notes are on the crystal's structure and ground state.", "The crystal lies 10 meV per atom above another structure of this formula, one from the Materials Project in space group Pna2_1."], "on_the_method": {"known_error": "This sort of defect wasn't checked systematically, but donors' levels deeper than 0.1 eV were 0.4 eV from measured ones on average, and anion vacancies' 0.6 eV; formation energies were 0.5 eV off for Schottky and Frenkel pairs, nearly all in halides, and a like calculation of neutral oxygen vacancies was 0.8 eV off."}}, "run_times": {"this_property": ["Our DFT code, r²SCAN single point (8 atoms, 5×5×5 k-mesh): 8 s on 4 vCPUs (AMD EPYC).", "Our DFT code, HSE06 single point with band energies (8 atoms, 128 k-points, bands at 1 k-point): 18 s on 16 vCPUs (AMD EPYC).", "Our DFT code, r²SCAN single point with band energies (8 atoms, 6×6×6 k-mesh, bands at 4 k-points): 10 s on 4 vCPUs (AMD EPYC).", "Our DFT code, r²SCAN DFPT Γ-point phonons, permittivity and Born charges with their ground state (8 atoms, 200 k-points, 600-point k-mesh for the density and further k-points of its own for the field's response): 42 s on 16 vCPUs (AMD EPYC).", "pydefect, finite-size charge corrections, 31 runs: 2 to 3 s each on 4 vCPUs (AMD EPYC), summing to 78 s.", "Its runs, timed or not, include those on the perfect crystal, and any on an element, but not those behind its hull of competing phases."]}}